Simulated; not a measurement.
{"formula": "ReHCl6", "space_group": "P-1", "property": "relaxed structure and formation energy", "method": {"name": "r²SCAN+rVV10", "program": "our DFT code", "known_error": "On molecular and organic crystals with hydrogen in our tests, none with a Hubbard U, it put 14 formation energies 0.1 eV per atom below their measured enthalpies, and made volumes 5% too small, on average. Its competing phases and elements may have used any of our builds. Put on one zero, their energies agreed within 0.13 meV per atom in nine of ten, but about one magnetic run in fifty ended in another state."}, "notes": ["The values with spin–orbit coupling rest on a further run, with no atom moved and the spins started along c. All the others leave it out.", "The hull is built from a list of measured and predicted phases of these elements, in the same method. Most of those were relaxed by a learned potential and then loosely by DFT, which in a few left the potential's cell as it was.", "In our tests the cohesive energies of 22 transition metals missed by 0.4 eV per atom on average, and a compound carries its elements' errors in proportion.", "A label such as Cl1 counts that element's sites, in the structure's order.", "The formation energy is relative to hcp Re, H₂ molecules and Cl₂ molecules.", "Our list of phases has no other structure of this formula, so none was compared.", "Its gap is called direct or indirect in the zone of the magnetic cell, which is twice as large as the crystal's primitive cell and folds its bands.", "Without a U, the gap in r²SCAN+rVV10 of a compound with moments on an open d shell can be several times too narrow.", "The magnetic orders were compared without spin–orbit coupling, which is strong on Re, and can change which is lowest.", "r²SCAN+rVV10 can choose the wrong magnetic order, or give one to a crystal that really has none."], "structure": {"cell": {"a": 6.106, "b": 6.087, "c": 6.422, "alpha": 64.27, "beta": 65.58, "gamma": 59.19}, "sites": [["Re", "1a", 0, 0, 0], ["H", "1d", 0.5, 0, 0], ["Cl", "2i", 0.0923, 0.7722, 0.7501], ["Cl", "2i", 0.2275, 0.6124, 0.2448], ["Cl", "2i", 0.396, 0.0727, 0.7842]], "relaxed_in": "r²SCAN+rVV10", "before_relaxation": {"source": "a calculated one from the Alexandria database", "space_group": "P-1", "cell": {"a": 6.349, "b": 6.52, "c": 6.879, "alpha": 67.34, "beta": 66.32, "gamma": 61.16}, "sites": [["Re", "1a", 0, 0, 0], ["H", "1d", 0.5, 0, 0], ["Cl", "2i", 0.0953, 0.7895, 0.7545], ["Cl", "2i", 0.2002, 0.6487, 0.2231], ["Cl", "2i", 0.3853, 0.0644, 0.8107]]}}, "values": {"formation_energy_eV_per_atom": -0.785, "energy_above_hull_meV_per_atom": 15, "cohesive_energy_eV_per_atom": 3.06, "band_gap_eV": 0.35, "gap_is_direct": false, "least_direct_gap_eV": 0.44, "density_g_per_cm3": 3.71, "volume_Å3_per_atom": 22.37, "magnetic_order": "antiferromagnetic", "kind_of_order_is_decided_in_this_method": true, "net_moment_μB_per_formula_unit": 0.0, "formation_energy_with_spin_orbit_eV_per_atom": -0.782, "band_gap_with_spin_orbit_eV": 0.37, "dimensions_of_bonding": 1, "is_polar": false, "nearest_neighbours_Å": {"H–Cl": 1.56, "Re–Cl": 2.28}, "neighbours": {"Re": "6 Cl (4 at 2.28 and 2 at 2.40 Å) [ReCl₆ octahedron]", "H": "2 Cl at 1.56 Å (180° apart)", "Cl1": "1 Re at 2.28 Å", "Cl2": "1 Re at 2.28 Å", "Cl3": "1 H at 1.56 Å and 1 Re at 2.40 Å"}, "lowest_mixture_of_other_formulas": [{"formula": "ReCl5", "space_group": "P2_1/c", "share_of_atoms": 0.75, "formation_energy_eV_per_atom": -0.857, "structure_is_from": "the Materials Project"}, {"formula": "HCl", "space_group": "Cmc2_1", "share_of_atoms": 0.25, "formation_energy_eV_per_atom": -0.632, "structure_is_from": "the Materials Project"}], "energy_above_that_mixture_meV_per_atom": 15}, "repeats": [{"of": "relaxation and ground state", "report": ["VASP relaxed ReHCl₆ again in r²SCAN+rVV10, from our DFT code's structure but with its own starting spins, with VASP's own PAW files and energies of the elements. Our DFT code's values are in brackets.", "It has space group P-1, with a = 6.106 Å (6.106 Å), b = 6.084 Å (6.087 Å), c = 6.423 Å (6.422 Å), α = 64.29° (64.27°), β = 65.60° (65.58°), γ = 59.22° (59.19°), and no atom shifted by more than 0.002 Å within the cell.", "Formation energy: −0.788 eV per atom (−0.785).", "Volume: 22.37 Å³ per atom (22.37).", "Gap: 0.38 eV (0.35).", "Net moment: 0.00 μB per formula unit (0.00).", "Largest site moment: 1.12 μB (1.11).", "Magnetism: antiferromagnetic, with no net moment. Spins are parallel out to 6.02 Å, and opposed in all of the Re–Re pairs at 6.08 Å and in all at 6.11 Å. The spins form alternating (110) layers, 4.6 Å apart. The moments within atomic spheres, whose radii are about 0.4 of each atom's shortest bond and so grow with it, are Re ±1.12, Cl1 ±0.05, Cl2 ±0.05 μB. With these spins parallel, the net moment is 2.00 μB per formula unit, which counts the spin outside the spheres too.", "This is the lowest state found from nine collinear starts. On the structure relaxed from parallel spins, rougher runs with fewer k-points give the states these energies in meV per Re, by the share of Re–Re pairs that are opposed: this order (none at 6.03 Å, all at 6.07 Å and none at 6.42 Å), −8.3; none at 6.03 Å, all at 6.07 Å and all at 6.42 Å, −4.6; all at 6.03 Å, none at 6.07 Å and all at 6.42 Å, −4.4; all at 6.03 Å, none at 6.07 Å and none at 6.42 Å, −2.5; parallel, 0. With each relaxed and with the full k-points, this state lies 8.5 meV per Re below parallel spins. The list leaves out further states, from −1.4 up."], "run_times": {"this_calculation": ["The learned potential PET-OMat, finite-difference Hessian to precondition DFT's relaxation, 3 runs: from 6 s (8 atoms) to 11 s (16 atoms) on 4 vCPUs (AMD EPYC), summing to 27 s."]}}], "notes_on_the_results": {"notes": ["DFT reaches this structure both by itself and after a learned potential has taken the relaxation's first steps. No distortion of lower symmetry was looked for, except any that an order of spins or orbitals brings, so the crystal may be unstable against one.", "The strongest bonds, judged by their lengths, form chains, and the shortest contact between those is Cl–Cl at 3.37 Å."]}, "run_times": {"relaxation_and_ground_state": ["The learned potential PET-MAD, first guess at the structure, which DFT may not use (8 atoms): 15 s on 4 vCPUs (AMD EPYC).", "Our DFT code, r²SCAN+rVV10 single point, 4 runs (8 atoms): from 6 s (4×4×4 k-mesh, light settings) to 11 s (48 k-points, spin-polarised) on 4 vCPUs (Intel Xeon), summing to 36 s.", "Our DFT code, r²SCAN+rVV10 single point, 16 runs (spin-polarised): from 5 s (16 atoms, 32 k-points, light settings) to 15 s (8 atoms, 6×6×6 k-mesh) on 16 vCPUs, summing to 2.5 min.", "Our DFT code, r²SCAN+rVV10 relaxation, 6 runs (spin-polarised): from 7 s (8 atoms, 48 k-points, 2 steps) to 28 s (8 atoms, 120 k-points, 8 steps) on 16 vCPUs (Intel Xeon), summing to 1.9 min.", "Our DFT code, r²SCAN+rVV10 single point with band energies, 5 runs (16 atoms, spin-polarised): from 13 s (36 k-points, bands at 15 k-points) to 58 s (105 k-points, bands at 225 k-points) on 16 vCPUs (Intel Xeon), summing to 2.4 min.", "Our DFT code, r²SCAN+rVV10+SOC single point with band energies (16 atoms, 36 k-points, bands at 15 k-points): 38 s on 16 vCPUs (Intel Xeon).", "Together these used 2.0 vCPU-hours."]}}